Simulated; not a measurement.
{"formula": "Li4NiPd3O8", "space_group": "C2/m", "property": "magnetic ground state among collinear orders", "method": {"name": "r²SCAN+U (U = 2.4 eV on Ni)", "program": "dft", "known_error": "On oxides and halides with a U in our tests, it told rightly whether a magnet has a net moment or is an antiferromagnet in 158 of 184, missed measured ordered moments by 0.3 μB on average, and gave an order to 10 of 11 that really have none. Its competing phases and elements may have used any of our builds. Put on one zero, their energies agreed within 0.13 meV per atom in nine of ten, but about one magnetic run in fifty ended in another state."}, "notes": ["The moments are spins alone, and a site's is that within a sphere whose radius is about 0.4 of its atom's shortest bond.", "A label such as O2 counts that element's sites, in the structure's order.", "In our tests on oxides of divalent Mn or Ni, the gap in r²SCAN with a U was mostly too narrow, by up to 1.8 eV."], "caution": "Some of these results are doubtful; see the notes after them.", "values": {"magnetic_order": "antiferromagnetic", "kind_of_order_is_decided_in_this_method": true, "net_moment_μB_per_formula_unit": 0.0, "site_moments_μB": {"Ni": [1.69, -1.69], "O2": [0.04, -0.04], "O3": [0.05, -0.05]}, "list_of_orders": [{"order": "the ground state's order (spins opposed in all of the Ni–Ni pairs at 5.69 Å, all at 5.84 Å and half at 6.10 Å)", "energy_meV_per_magnetic_atom": -2.8}, {"order": "spins opposed in none of the Ni–Ni pairs at 5.69 Å, all at 5.84 Å and half at 6.10 Å", "energy_meV_per_magnetic_atom": -2.6}, {"order": "spins opposed in all of the Ni–Ni pairs at 5.69 Å, none at 5.84 Å and none at 6.10 Å", "energy_meV_per_magnetic_atom": -1.3}, {"order": "spins opposed in none of the Ni–Ni pairs at 5.69 Å, none at 5.84 Å and all at 6.10 Å", "energy_meV_per_magnetic_atom": -1.1}, {"order": "parallel spins", "energy_meV_per_magnetic_atom": 0}]}, "structure": {"cell": {"a": 10.709, "b": 5.835, "c": 5.686, "beta": 118.8}, "sites": [["Li", "2a", 0, 0, 0], ["Li", "2b", 0, 0.5, 0], ["Li", "4f", 0.25, 0.25, 0.5], ["Ni", "2c", 0, 0, 0.5], ["Pd", "2d", 0, 0.5, 0.5], ["Pd", "4e", 0.25, 0.25, 0], ["O", "4i", 0.2093, 0, 0.1993], ["O", "4i", 0.2396, 0, 0.7433], ["O", "8j", 0.0339, 0.2576, 0.7719]], "relaxed_in": "r²SCAN+U (U = 2.4 eV on Ni)", "starting_structure": "a calculated one from the Alexandria database"}, "ground_state": {"method": "r²SCAN+U", "program": "dft", "energy_above_hull_meV_per_atom": 78}, "notes_on_the_results": {"notes": ["By their coarse meshes of k-points, the list's energies can be several meV off.", "Spins are opposed in all of the Ni–Ni pairs at 5.69 Å and in all at 5.84 Å. The spins form alternating (1 1 −1) layers, 4.1 Å apart.", "This is the lowest state found from seven collinear starts. The list's distances and energies, per Ni, are from rougher runs with fewer k-points, on the structure relaxed from parallel spins. With the full k-points, and relaxed only where that promised a gain, this state lies 2.8 meV per Ni below parallel spins. Relaxing this order promised next to no gain, so its structure is the one to which the parallel start relaxed. The list leaves out further states, from −0.5 up.", "The electrons with a U may settle in several states, and this is the lowest that a search found in this cell."]}}